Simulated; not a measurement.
{"formula": "RuZnGe4", "space_group": "I4/mcm", "property": "Mössbauer parameters", "of": {"nucleus": "99Ru"}, "method": {"name": "r²SCAN", "program": "dft", "known_error": "In our tests its isomer shifts missed 11 measured ones by 0.06 mm/s on average, of a range of 1.9."}, "notes": ["The parameters are for atoms at rest. Velocities are for the γ ray of 89.4 keV. The coupling is eQVzz, for the excited level's tabulated quadrupole moment Q of +231 mb (Stone, IAEA, INDC(NDS)-0833, 2021).", "The isomer shift is against Ru metal, from the density at the nucleus by a straight line that is fitted to the measured shifts of 11 sites. Four of those are complex ions, which we calculated in salts of our own choice. We haven't compared this nucleus's calculated couplings with measured ones."], "caution": "Some of these results are doubtful; see the notes after them.", "structure": {"cell": {"a": 6.2, "c": 10.139}, "sites": [["Ru", "4a", 0, 0, 0.25], ["Zn", "4c", 0, 0, 0], ["Ge", "16l", 0.1465, 0.6465, 0.1373]], "relaxed_in": "r²SCAN", "starting_structure": "a calculated one from the Alexandria database"}, "values": {"sites": {"Ru": {"isomer_shift_mm_per_s": -0.46, "quadrupole_coupling_mm_per_s": 0.03}}}, "ground_state": {"method": "r²SCAN", "program": "dft", "energy_above_hull_meV_per_atom": 92, "magnetic_order": "none"}, "notes_on_the_results": {"notes": ["At Ru, a coarser mesh of k-points changes the quadrupole coupling by 0.01 mm/s.", "So its gradient, in 10²¹ V/m², isn't given as a value: Vzz = +0.34 along c (towards a neighbouring Zn) and η = 0.", "By Löwdin's projections, Ru's d orbitals hold 7.52 electrons, and dxy + dx²−y² − (dxz + dyz)/2 − dz² is −0.15, with z along the axis of Vzz. These counts move charge from anions to cations, so they compare only between sites with like neighbours, and to about 0.03 electron. A positive imbalance makes Vzz more positive, but uneven p orbitals, which aren't counted, often outweigh it."]}, "run_times": {"this_property": ["r²SCAN single point with electric field gradients (12 atoms, 1,024 k-points): 9 s on 16 vCPUs (AMD EPYC).", "r²SCAN single point with electric field gradients (12 atoms, 432 k-points): 26 s on 4 vCPUs (Intel Xeon).", "r²SCAN single point (12 atoms, 432 k-points): 44 s on 4 vCPUs (Intel Xeon).", "Together these used 7.1 vCPU-minutes."]}}